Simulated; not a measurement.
{"formula": "LiOH·H2O", "space_group": "C2/m", "property": "relaxed structure and formation energy", "method": {"name": "r²SCAN+rVV10", "program": "dft", "known_error": "On molecular and organic crystals with hydrogen in our tests, none with a Hubbard U, it put 14 formation energies 0.1 eV per atom below their measured enthalpies, and made volumes 5% too small, on average. Its competing phases and elements may have used any of our builds. Put on one zero, their energies agreed within 0.13 meV per atom in nine of ten, but about one magnetic run in fifty ended in another state."}, "notes": ["A learned potential took the relaxation's first steps, and DFT finished it. No distortion of lower symmetry was looked for, except any that an order of spins or orbitals brings, so the crystal may be unstable against one.", "The hull is built from a list of measured and predicted phases of these elements, in the same method. Most of those were relaxed by a learned potential and then loosely by DFT, which in a few left the potential's cell as it was.", "The formation energy leaves out zero-point energy, which matters with so much hydrogen.", "A label such as O1 counts that element's sites, in the structure's order.", "The formation energy is relative to bcc Li, O₂ molecules and H₂ molecules.", "The gap in r²SCAN+rVV10 is typically 20 to 30% too narrow, by our tests."], "caution": "Some of these results are doubtful; see the notes after them.", "values": {"formation_energy_eV_per_atom": -1.388, "energy_above_hull_meV_per_atom": 0, "cohesive_energy_eV_per_atom": 3.78, "band_gap_eV": 5.47, "gap_is_direct": false, "least_direct_gap_eV": 5.65, "density_g_per_cm3": 1.59, "volume_Å3_per_atom": 7.32, "magnetic_order": "none", "dimensions_of_bonding": 1, "is_polar": false, "nearest_neighbours_Å": {"O–H": 0.97, "Li–O": 1.95}, "neighbours": {"Li": "4 O at 1.95 Å [LiO₄ tetrahedron, angles 100 to 118°]", "O1": "2 H at 1.01 Å (104° apart) and 2 Li at 1.95 Å (Li–O–Li 107°)", "O2": "1 H at 0.97 Å and 2 Li at 1.95 Å (Li–O–Li 80°)", "H1": "1 O at 0.97 Å, facing 1 O at 2.18 Å (O–H···O 166°)", "H2": "1 O at 1.01 Å, facing 1 O at 1.64 Å (O–H···O 175°)"}, "shortest_distances_of_other_pairs_Å": {"Li–Li": 2.5}, "lowest_mixture_of_other_formulas": [{"formula": "H2O", "space_group": "R-3", "share_of_atoms": 0.5, "formation_energy_eV_per_atom": -1.067, "structure_is_from": "the Materials Project"}, {"formula": "LiOH", "space_group": "P4_2/mbc", "share_of_atoms": 0.5, "formation_energy_eV_per_atom": -1.67, "structure_is_from": "our own calculations"}], "energy_above_that_mixture_meV_per_atom": -20}, "measured": ["Measured at an unlisted temperature: a = 7.370 Å, b = 8.260 Å, c = 3.190 Å and β = 110.30° (Alcock, Acta Crystallographica B 27, 1682, 1971; COD 2106174). The relaxed volume is 3.5% smaller. In the measured cell, the relaxed fractional coordinates put every atom but H within 0.03 Å of its measured place, and every H within 0.46 Å. A measured place of H is often rough, above all where it was found with X-rays, which hardly see H and put it too near the atom that it is bonded to.", "Measured: density 1.5 g/cm³.", "Measured: density 1510 kg/m³ (monoclinic, 298 K).", "Measured: formation enthalpy -790.5 kJ/mol for LiOH(H2O) (298 K).", "Measured: formation enthalpy -188.77 kcal/mol for LiOH(H2O) (single crystal, 298 K).", "Measured: volume 7.59 Å³/atom (diffraction)."], "structure": {"cell": {"a": 7.25, "b": 8.207, "c": 3.127, "beta": 109.19}, "sites": [["Li", "4g", 0, 0.1524, 0], ["O", "4h", 0, 0.2935, 0.5], ["O", "4i", 0.2158, 0, 0.0976], ["H", "4i", 0.2395, 0, 0.8108], ["H", "8j", 0.1127, 0.3687, 0.6457]], "relaxed_in": "r²SCAN+rVV10", "before_relaxation": {"source": "a calculated one from the Materials Project", "space_group": "C2/m", "cell": {"a": 7.356, "b": 8.192, "c": 3.128, "beta": 110.35}, "sites": [["Li", "4g", 0, 0.153, 0], ["O", "4h", 0, 0.294, 0.5], ["O", "4i", 0.2141, 0, 0.1087], ["H", "4i", 0.2336, 0, 0.8174], ["H", "8j", 0.1135, 0.3691, 0.6413]]}}, "notes_on_the_results": {"notes": ["Through its 4 O, Li shares an edge with 1 Li, and corners with 2 Li (Li–O–Li 107°).", "The strongest bonds, judged by their lengths, form chains, and the shortest contact between those is O–H at 1.64 Å. Between atoms other than H it is O–O at 2.65 Å.", "Learned potentials relaxed some other structures of this formula and put them higher, and DFT didn't calculate them, so one may still be lower. The nearest is in space group P2_1/c, and is estimated to lie about 35 meV per atom higher.", "The relaxed crystal is itself among the listed phases, one from the Materials Project, and the Materials Project or the COD lists a sample in its space group.", "No moments survive from a start with parallel spins.", "The band gap is indirect, from the zone-boundary point k = (1, 0, −0.5) to Γ. The least direct gap lies at Γ. Here k is in the reciprocal axes of the conventional cell."]}, "run_times": {"relaxation_and_ground_state": ["The learned potential PET-MAD, first guess at the structure, which DFT may not use (12 atoms): 19 s on 4 vCPUs (AMD EPYC).", "r²SCAN+rVV10 single point (12 atoms, 112 k-points, spin-polarised): 8 s on 4 vCPUs (AMD EPYC).", "r²SCAN+rVV10 relaxation, 2 runs (12 atoms): 7 s (432 k-points, 2 steps) and 11 s (112 k-points, 10 steps) on 16 vCPUs (AMD EPYC).", "r²SCAN+rVV10 single point with band energies (12 atoms, 112 k-points, bands at 209 k-points): 11 s on 16 vCPUs (AMD EPYC).", "r²SCAN+rVV10 single point with band energies (12 atoms, 112 k-points, bands at 20 k-points): 6 s on 4 vCPUs (AMD EPYC).", "Together these used 9.9 vCPU-minutes."]}}